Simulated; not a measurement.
{"formula": "CeCo2Si2", "space_group": "I4/mmm", "property": "magnetocrystalline anisotropy and orbital moments", "method": {"name": "r²SCAN with spin–orbit coupling, by second variation with a local stand-in for r²SCAN's exchange–correlation kernel in the spins' response", "program": "dft", "known_error": "Our tests hardly cover such a crystal, and so don't give its error."}, "notes": ["None of the figures below is given as a value, since its Ce has a 4f moment, which semilocal functionals spread into a band, so that in our tests on CeRh₃B₂ and CePd₂Al₃, of three such metals, PBE's easy direction was wrong.", "The finest k-mesh has 4,096 points, with 54 empty bands and a smearing of 0.1 eV.", "In the calculated order, spins are parallel out to 2.84 Å, and opposed in all of the Ce–Co pairs at 3.11 Å and in none of the Ce–Ce pairs at 4.01 Å. The real crystal's pattern can be another.", "The remaining notes are on the crystal's structure and ground state.", "r²SCAN leaves the 4f electron of trivalent Ce at the Fermi level, which can make an insulator a metal. A partly filled 4f shell has several states in r²SCAN, and a calculation can end in one that is up to 0.1 eV per atom above the lowest.", "r²SCAN can give a metal moments that are too large, or that the real one lacks, and can choose the wrong order."], "caution": "The crystal's structure or ground state is in some doubt; see the notes after the results.", "values": {"anisotropy_constant_MJ_per_m3": null}, "structure": {"cell": {"a": 4.011, "c": 9.487}, "sites": [["Ce", "2a", 0, 0, 0], ["Co", "4d", 0, 0.5, 0.25], ["Si", "4e", 0, 0, 0.3648]], "relaxed_in": "r²SCAN", "starting_structure": "a measured one from the Crystallography Open Database"}, "ground_state": {"method": "r²SCAN", "program": "dft", "energy_above_hull_meV_per_atom": 0, "magnetic_order": "ferrimagnetic"}, "notes_on_the_results": {"notes": ["Spin–orbit coupling is added to the collinear state by second variation. In r²SCAN the spin moments within atomic spheres are Ce −0.68, Co 0.72 μB. The net spin moment gives μ₀M = 0.07 T. The magnetic atoms are taken to be those of Ce and Co.", "The spins come out lying in the plane at right angles to c. Along c they cost 0.129 meV per magnetic atom more, so K = −0.82 MJ/m³, to within about 0.23 from the k-points and their smearing.", "Orbital moments within atomic spheres, in second variation, with the spins along c and then along a, and positive where parallel to the atom's spin: Ce −0.211 and −0.183; Co 0.021 and 0.031; Si −0.002 and 0.000 μB.", "The remaining notes are on the crystal's structure and ground state.", "Learned potentials relaxed some other structures of this formula and put them higher, and DFT didn't calculate them, so one may still be lower."]}, "run_times": {"this_property": ["r²SCAN single point with force-theorem magnetic anisotropy (5 atoms, 512 k-points, spin-polarised): 39 s on 4 vCPUs (AMD EPYC).", "r²SCAN single point with force-theorem magnetic anisotropy (5 atoms, 512 k-points, 4,096-point k-mesh for the non-self-consistent bands, spin-polarised): 40 s on 16 vCPUs (AMD EPYC).", "pymatgen, Ewald sums of magnetic dipoles: 1 s on 4 vCPUs (Intel Xeon).", "Together these used 13 vCPU-minutes."]}}